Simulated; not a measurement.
{"series": "Selective deposition: a layer of SiMe(NMe₂)₃ [tris(dimethylamino)(methyl)silane] on each surface", "what_changes": "the surface", "about": "These values are gathered from the members' own records, and the series may have further members that aren't given here. A pair of members is compared in the methods that have both. The methods disagree on it if two put it in opposite orders, each by more than any stated margin, and it's otherwise too close to tell if one is within that margin. Signs are counted likewise. A percentage is null where the mean size is within the margin. Agreement between methods doesn't show that they're right.", "quantities": [{"quantity": "the energy of adding the first molecule, in eV", "methods_and_checks": [{"for": ["amorphous Al₂O₃ with 7.2 OH per nm²", "amorphous HfO₂ with 6.7 OH per nm²", "amorphous SiO₂ with 4.1 OH per nm²", "methylated amorphous SiO₂ (a model of SiOCH), with 2.8 Si–CH₃ and 1.4 OH per nm²"], "about": "Plane-wave PAW DFT on slabs in the DFT code, with no zero-point terms. Learned potentials proposed the packings, r²SCAN+rVV10 relaxed them, and any other method is a single point on those. Each energy is that of its own equation, and the full layer is by our own criterion. A lower packing may exist. This method's transition states missed our check against measurements: r²SCAN+rVV10 put 18 of 19, mostly of small molecules on silicon and metals, lower against the gas than experiments do, and was off by 0.38 eV on average (76% of their mean size, or 3.7 decades in a rate at 250 °C), and rev-vdW-DF2 by 0.30 eV (59%). A second check judged r²SCAN+rVV10's mean errors by pass marks that we fixed beforehand. Its measurements are mostly of small molecules, and its desorptions mostly of weakly bound ones, near 200 K. The 55 free-energy barriers to desorption from metals were 22% off, mostly too high, which passes, but is no better than guessing one value for all (rev-vdW-DF2 was 30% off, mostly too low, and misses). Without Au and Ag r²SCAN+rVV10's error is 32%, which would miss. The 31 on bare oxides and graphite were 18% off, which passes (rev-vdW-DF2 was 29% off, and misses). The 20 prefactors of desorption were 1.5 decades off, mostly too high, which only just passes, but is no better than guessing one value for all. The 16 free-energy barriers to a first reaction on metals were 26% off, mostly too low, which misses (rev-vdW-DF2 was 26% off, mostly too low, and misses). The 14 free-energy barriers to a layer's decomposition on metals were 51% off, mostly too high, which misses, and is no better than guessing one value for all (rev-vdW-DF2 was 50% off, and misses). The worst was four times too high, in a perfect layer that left its fragments no free site, and 3 more layers gave no value. The 10 chances that a precursor reacts at a collision were 4.2 decades off, too high in 8, which misses, and is no better than guessing one value for all (rev-vdW-DF2 was 4.0 decades off, too high in 8, and misses). About half of those references are our estimates from the dose that saturates a face, whereas the calculation is for its best site. The 12 chances that H₂ or CH₄ reacts at a collision with a metal were 1.6 decades off, too high in 12, which passes (rev-vdW-DF2 was 1.0 decades off, too high in 10, and passes). The 43 full layers' densities were 27% off, which misses. On metals the outcome was right for 42 of 43 molecules that react on heating, and 18 of 27 that leave whole, which misses. Another 5 of its slowest cases hadn't ended. No rate was checked for a precursor of Mo, Ru or Hf, on a native oxide, or for any precursor on a layer. These are calculated steps on ideal slabs, and no forecast of whether or where a film grows, even where the methods agree. A rule that we built on such steps called 22 of 50 published cases of selective deposition rightly (44%), where always saying “no selectivity” gets 25."}, {"for": ["bare Cu(111)", "bare Mo(110)", "bare TiN(100)", "bare W(110)"], "about": "Plane-wave PAW DFT on slabs in the DFT code, with no zero-point terms. Learned potentials proposed the packings, r²SCAN+rVV10 relaxed them, and any other method is a single point on those. Each energy is that of its own equation, and the full layer is by our own criterion. A lower packing may exist. This method's transition states missed our check against measurements: r²SCAN+rVV10 put 18 of 19, mostly of small molecules on silicon and metals, lower against the gas than experiments do, and was off by 0.38 eV on average (76% of their mean size, or 3.7 decades in a rate at 250 °C), and rev-vdW-DF2 by 0.30 eV (59%). A second check judged r²SCAN+rVV10's mean errors by pass marks that we fixed beforehand. Its measurements are mostly of small molecules, and its desorptions mostly of weakly bound ones, near 200 K. The 55 free-energy barriers to desorption from metals were 22% off, mostly too high, which passes, but is no better than guessing one value for all (rev-vdW-DF2 was 30% off, mostly too low, and misses). Without Au and Ag r²SCAN+rVV10's error is 32%, which would miss. The 31 on bare oxides and graphite were 18% off, which passes (rev-vdW-DF2 was 29% off, and misses). The 20 prefactors of desorption were 1.5 decades off, mostly too high, which only just passes, but is no better than guessing one value for all. The 16 free-energy barriers to a first reaction on metals were 26% off, mostly too low, which misses (rev-vdW-DF2 was 26% off, mostly too low, and misses). The 14 free-energy barriers to a layer's decomposition on metals were 51% off, mostly too high, which misses, and is no better than guessing one value for all (rev-vdW-DF2 was 50% off, and misses). The worst was four times too high, in a perfect layer that left its fragments no free site, and 3 more layers gave no value. The 10 chances that a precursor reacts at a collision were 4.2 decades off, too high in 8, which misses, and is no better than guessing one value for all (rev-vdW-DF2 was 4.0 decades off, too high in 8, and misses). About half of those references are our estimates from the dose that saturates a face, whereas the calculation is for its best site. The 12 chances that H₂ or CH₄ reacts at a collision with a metal were 1.6 decades off, too high in 12, which passes (rev-vdW-DF2 was 1.0 decades off, too high in 10, and passes). The 43 full layers' densities were 27% off, which misses. On metals the outcome was right for 42 of 43 molecules that react on heating, and 18 of 27 that leave whole, which misses. Another 5 of its slowest cases hadn't ended. No rate was checked for a precursor of Mo, Ru or Hf, on a native oxide, or for any precursor on a layer. The agreement is also counted without RPBE, for lack of a dispersion term. These are calculated steps on ideal slabs, and no forecast of whether or where a film grows, even where the methods agree. A rule that we built on such steps called 22 of 50 published cases of selective deposition rightly (44%), where always saying “no selectivity” gets 25."}], "members": [{"member": "amorphous Al₂O₃ with 7.2 OH per nm²", "note": "SiMe(NMe₂)₃ + H* → SiC₅H₁₅N₂* + C₂H₇N, up to 1.8 per nm².", "r²SCAN+rVV10": -1.54, "rev-vdW-DF2": -1.4, "optB88-vdW": -1.62, "HSE06-D3(BJ)": -1.61, "ωB97M-V": -1.51}, {"member": "amorphous HfO₂ with 6.7 OH per nm²", "note": "SiMe(NMe₂)₃ + H* → SiC₅H₁₅N₂* + C₂H₇N, up to 1.7 per nm². Its own record lists a doubt.", "r²SCAN+rVV10": -1.47, "rev-vdW-DF2": -1.27, "optB88-vdW": -1.47, "HSE06-D3(BJ)": -1.6, "ωB97M-V": -1.42}, {"member": "amorphous SiO₂ with 4.1 OH per nm²", "note": "SiMe(NMe₂)₃ + H* → SiC₅H₁₅N₂* + C₂H₇N, up to 1.4 per nm².", "r²SCAN+rVV10": -1.49, "rev-vdW-DF2": -1.37, "optB88-vdW": -1.59, "HSE06-D3(BJ)": -1.5, "ωB97M-V": -1.46}, {"member": "bare Cu(111)", "note": "SiMe(NMe₂)₃ → SiC₇H₂₀N₃* + ½ H₂ (scission of one of its C–H bonds), up to 2.0 per nm². Its own record lists a doubt.", "r²SCAN+rVV10": -0.23, "rev-vdW-DF2": 0.24, "optB88-vdW": 0.15, "RPBE": 2.32}, {"member": "bare Mo(110)", "note": "SiMe(NMe₂)₃ → SiC₅H₁₅N₂* + C₂H₆N*, up to 1.3 per nm².", "r²SCAN+rVV10": -3.69, "rev-vdW-DF2": -3.41, "optB88-vdW": -3.37, "RPBE": -0.89}, {"member": "bare TiN(100)", "note": "SiMe(NMe₂)₃ → SiC₇H₂₀N₃* + ½ H₂ (scission of one of its C–H bonds on the face's metal atoms), up to 1.1 per nm². Its own record lists a doubt.", "r²SCAN+rVV10": -0.92, "rev-vdW-DF2": -0.54, "optB88-vdW": -0.81, "RPBE": 1.79}, {"member": "bare W(110)", "note": "SiMe(NMe₂)₃ → SiC₅H₁₅N₂* + C₂H₆N*, up to 1.3 per nm².", "r²SCAN+rVV10": -3.89, "rev-vdW-DF2": -3.51, "optB88-vdW": -3.45, "RPBE": -0.94}, {"member": "methylated amorphous SiO₂ (a model of SiOCH), with 2.8 Si–CH₃ and 1.4 OH per nm²", "note": "SiMe(NMe₂)₃ + H* → SiC₅H₁₅N₂* + C₂H₇N, up to 0.7 per nm². Its own record lists a doubt.", "r²SCAN+rVV10": -1.19, "rev-vdW-DF2": -1.09, "optB88-vdW": -1.34, "HSE06-D3(BJ)": -1.29, "ωB97M-V": -1.24}], "agreement": {"margin": 0.03, "all methods but RPBE": {"on_each_member's_sign": {"agree": 7, "disagree": 1}, "on_each_pair's_order": {"agree": 25, "disagree": 1, "too_close_to_tell": 2}}, "all methods": {"on_each_member's_sign": {"agree": 6, "disagree": 2}, "on_each_pair's_order": {"agree": 25, "disagree": 1, "too_close_to_tell": 2}}, "rev-vdW-DF2 against r²SCAN+rVV10": {"on_each_member's_sign": {"agree": 7, "disagree": 1}, "on_each_pair's_order": {"agree": 26, "disagree": 0, "too_close_to_tell": 2}, "mean_difference": 0.259, "mean_absolute_difference_as_percent_of_the_mean_size": 14.4, "mean_absolute_difference_in_changes_between_members_as_percent_of_their_mean_size": 11.6}, "optB88-vdW against r²SCAN+rVV10": {"on_each_member's_sign": {"agree": 7, "disagree": 1}, "on_each_pair's_order": {"agree": 26, "disagree": 0, "too_close_to_tell": 2}, "mean_difference": 0.115, "mean_absolute_difference_as_percent_of_the_mean_size": 11.0, "mean_absolute_difference_in_changes_between_members_as_percent_of_their_mean_size": 19.3}, "HSE06-D3(BJ) against r²SCAN+rVV10": {"on_each_member's_sign": {"agree": 4, "disagree": 0}, "on_each_pair's_order": {"agree": 4, "disagree": 0, "too_close_to_tell": 2}, "mean_difference": -0.0775, "mean_absolute_difference_as_percent_of_the_mean_size": 5.4, "mean_absolute_difference_in_changes_between_members_as_percent_of_their_mean_size": 36.4}, "ωB97M-V against r²SCAN+rVV10": {"on_each_member's_sign": {"agree": 4, "disagree": 0}, "on_each_pair's_order": {"agree": 5, "disagree": 0, "too_close_to_tell": 1}, "mean_difference": 0.015, "mean_absolute_difference_as_percent_of_the_mean_size": 2.8, "mean_absolute_difference_in_changes_between_members_as_percent_of_their_mean_size": 28.0}, "RPBE against r²SCAN+rVV10": {"on_each_member's_sign": {"agree": 2, "disagree": 2}, "on_each_pair's_order": {"agree": 6, "disagree": 0}, "mean_difference": 2.75, "mean_absolute_difference_as_percent_of_the_mean_size": 126.1, "mean_absolute_difference_in_changes_between_members_as_percent_of_their_mean_size": 9.4}}}, {"quantity": "the mean energy of adding a molecule, up to the full layer, in eV", "methods_and_checks": [{"for": ["amorphous Al₂O₃ with 7.2 OH per nm²", "amorphous HfO₂ with 6.7 OH per nm²", "amorphous SiO₂ with 4.1 OH per nm²", "methylated amorphous SiO₂ (a model of SiOCH), with 2.8 Si–CH₃ and 1.4 OH per nm²"], "about": "Plane-wave PAW DFT on slabs in the DFT code, with no zero-point terms. Learned potentials proposed the packings, r²SCAN+rVV10 relaxed them, and any other method is a single point on those. Each energy is that of its own equation, and the full layer is by our own criterion. A lower packing may exist. This method's transition states missed our check against measurements: r²SCAN+rVV10 put 18 of 19, mostly of small molecules on silicon and metals, lower against the gas than experiments do, and was off by 0.38 eV on average (76% of their mean size, or 3.7 decades in a rate at 250 °C), and rev-vdW-DF2 by 0.30 eV (59%). A second check judged r²SCAN+rVV10's mean errors by pass marks that we fixed beforehand. Its measurements are mostly of small molecules, and its desorptions mostly of weakly bound ones, near 200 K. The 55 free-energy barriers to desorption from metals were 22% off, mostly too high, which passes, but is no better than guessing one value for all (rev-vdW-DF2 was 30% off, mostly too low, and misses). Without Au and Ag r²SCAN+rVV10's error is 32%, which would miss. The 31 on bare oxides and graphite were 18% off, which passes (rev-vdW-DF2 was 29% off, and misses). The 20 prefactors of desorption were 1.5 decades off, mostly too high, which only just passes, but is no better than guessing one value for all. The 16 free-energy barriers to a first reaction on metals were 26% off, mostly too low, which misses (rev-vdW-DF2 was 26% off, mostly too low, and misses). The 14 free-energy barriers to a layer's decomposition on metals were 51% off, mostly too high, which misses, and is no better than guessing one value for all (rev-vdW-DF2 was 50% off, and misses). The worst was four times too high, in a perfect layer that left its fragments no free site, and 3 more layers gave no value. The 10 chances that a precursor reacts at a collision were 4.2 decades off, too high in 8, which misses, and is no better than guessing one value for all (rev-vdW-DF2 was 4.0 decades off, too high in 8, and misses). About half of those references are our estimates from the dose that saturates a face, whereas the calculation is for its best site. The 12 chances that H₂ or CH₄ reacts at a collision with a metal were 1.6 decades off, too high in 12, which passes (rev-vdW-DF2 was 1.0 decades off, too high in 10, and passes). The 43 full layers' densities were 27% off, which misses. On metals the outcome was right for 42 of 43 molecules that react on heating, and 18 of 27 that leave whole, which misses. Another 5 of its slowest cases hadn't ended. No rate was checked for a precursor of Mo, Ru or Hf, on a native oxide, or for any precursor on a layer. These are calculated steps on ideal slabs, and no forecast of whether or where a film grows, even where the methods agree. A rule that we built on such steps called 22 of 50 published cases of selective deposition rightly (44%), where always saying “no selectivity” gets 25."}, {"for": ["bare Cu(111)", "bare Mo(110)", "bare TiN(100)", "bare W(110)"], "about": "Plane-wave PAW DFT on slabs in the DFT code, with no zero-point terms. Learned potentials proposed the packings, r²SCAN+rVV10 relaxed them, and any other method is a single point on those. Each energy is that of its own equation, and the full layer is by our own criterion. A lower packing may exist. This method's transition states missed our check against measurements: r²SCAN+rVV10 put 18 of 19, mostly of small molecules on silicon and metals, lower against the gas than experiments do, and was off by 0.38 eV on average (76% of their mean size, or 3.7 decades in a rate at 250 °C), and rev-vdW-DF2 by 0.30 eV (59%). A second check judged r²SCAN+rVV10's mean errors by pass marks that we fixed beforehand. Its measurements are mostly of small molecules, and its desorptions mostly of weakly bound ones, near 200 K. The 55 free-energy barriers to desorption from metals were 22% off, mostly too high, which passes, but is no better than guessing one value for all (rev-vdW-DF2 was 30% off, mostly too low, and misses). Without Au and Ag r²SCAN+rVV10's error is 32%, which would miss. The 31 on bare oxides and graphite were 18% off, which passes (rev-vdW-DF2 was 29% off, and misses). The 20 prefactors of desorption were 1.5 decades off, mostly too high, which only just passes, but is no better than guessing one value for all. The 16 free-energy barriers to a first reaction on metals were 26% off, mostly too low, which misses (rev-vdW-DF2 was 26% off, mostly too low, and misses). The 14 free-energy barriers to a layer's decomposition on metals were 51% off, mostly too high, which misses, and is no better than guessing one value for all (rev-vdW-DF2 was 50% off, and misses). The worst was four times too high, in a perfect layer that left its fragments no free site, and 3 more layers gave no value. The 10 chances that a precursor reacts at a collision were 4.2 decades off, too high in 8, which misses, and is no better than guessing one value for all (rev-vdW-DF2 was 4.0 decades off, too high in 8, and misses). About half of those references are our estimates from the dose that saturates a face, whereas the calculation is for its best site. The 12 chances that H₂ or CH₄ reacts at a collision with a metal were 1.6 decades off, too high in 12, which passes (rev-vdW-DF2 was 1.0 decades off, too high in 10, and passes). The 43 full layers' densities were 27% off, which misses. On metals the outcome was right for 42 of 43 molecules that react on heating, and 18 of 27 that leave whole, which misses. Another 5 of its slowest cases hadn't ended. No rate was checked for a precursor of Mo, Ru or Hf, on a native oxide, or for any precursor on a layer. The agreement is also counted without RPBE, for lack of a dispersion term. These are calculated steps on ideal slabs, and no forecast of whether or where a film grows, even where the methods agree. A rule that we built on such steps called 22 of 50 published cases of selective deposition rightly (44%), where always saying “no selectivity” gets 25."}], "members": [{"member": "amorphous Al₂O₃ with 7.2 OH per nm²", "note": "SiMe(NMe₂)₃ + H* → SiC₅H₁₅N₂* + C₂H₇N, up to 1.8 per nm².", "r²SCAN+rVV10": -1.51, "rev-vdW-DF2": -1.35, "optB88-vdW": -1.61, "HSE06-D3(BJ)": -1.59, "ωB97M-V": -1.53}, {"member": "amorphous HfO₂ with 6.7 OH per nm²", "note": "SiMe(NMe₂)₃ + H* → SiC₅H₁₅N₂* + C₂H₇N, up to 1.7 per nm². Its own record lists a doubt.", "r²SCAN+rVV10": -1.46, "rev-vdW-DF2": -1.27, "optB88-vdW": -1.53, "HSE06-D3(BJ)": -1.62, "ωB97M-V": -1.5}, {"member": "amorphous SiO₂ with 4.1 OH per nm²", "note": "SiMe(NMe₂)₃ + H* → SiC₅H₁₅N₂* + C₂H₇N, up to 1.4 per nm².", "r²SCAN+rVV10": -1.4, "rev-vdW-DF2": -1.27, "optB88-vdW": -1.53, "HSE06-D3(BJ)": -1.42, "ωB97M-V": -1.4}, {"member": "bare Cu(111)", "note": "SiMe(NMe₂)₃ → SiC₇H₂₀N₃* + ½ H₂ (scission of one of its C–H bonds), up to 2.0 per nm². Its own record lists a doubt.", "r²SCAN+rVV10": -0.19, "rev-vdW-DF2": 0.0, "optB88-vdW": -0.26, "RPBE": 1.82}, {"member": "bare Mo(110)", "note": "SiMe(NMe₂)₃ → SiC₅H₁₅N₂* + C₂H₆N*, up to 1.3 per nm².", "r²SCAN+rVV10": -3.35, "rev-vdW-DF2": -3.06, "optB88-vdW": -3.07, "RPBE": -0.19}, {"member": "bare TiN(100)", "note": "SiMe(NMe₂)₃ → SiC₇H₂₀N₃* + ½ H₂ (scission of one of its C–H bonds on the face's metal atoms), up to 1.1 per nm². Its own record lists a doubt.", "r²SCAN+rVV10": -0.98, "rev-vdW-DF2": -0.61, "optB88-vdW": -0.92, "RPBE": 1.79}, {"member": "bare W(110)", "note": "SiMe(NMe₂)₃ → SiC₅H₁₅N₂* + C₂H₆N*, up to 1.3 per nm².", "r²SCAN+rVV10": -3.28, "rev-vdW-DF2": -2.88, "optB88-vdW": -2.87, "RPBE": 0.11}, {"member": "methylated amorphous SiO₂ (a model of SiOCH), with 2.8 Si–CH₃ and 1.4 OH per nm²", "note": "SiMe(NMe₂)₃ + H* → SiC₅H₁₅N₂* + C₂H₇N, up to 0.7 per nm². Its own record lists a doubt.", "r²SCAN+rVV10": -1.19, "rev-vdW-DF2": -1.09, "optB88-vdW": -1.34, "HSE06-D3(BJ)": -1.29, "ωB97M-V": -1.24}], "agreement": {"margin": 0.03, "all methods but RPBE": {"on_each_member's_sign": {"agree": 7, "disagree": 0, "too_close_to_tell": 1}, "on_each_pair's_order": {"agree": 26, "disagree": 0, "too_close_to_tell": 2}}, "all methods": {"on_each_member's_sign": {"agree": 5, "disagree": 3}, "on_each_pair's_order": {"agree": 25, "disagree": 0, "too_close_to_tell": 3}}, "rev-vdW-DF2 against r²SCAN+rVV10": {"on_each_member's_sign": {"agree": 7, "disagree": 0, "too_close_to_tell": 1}, "on_each_pair's_order": {"agree": 27, "disagree": 0, "too_close_to_tell": 1}, "mean_difference": 0.229, "mean_absolute_difference_as_percent_of_the_mean_size": 13.7, "mean_absolute_difference_in_changes_between_members_as_percent_of_their_mean_size": 10.7}, "optB88-vdW against r²SCAN+rVV10": {"on_each_member's_sign": {"agree": 8, "disagree": 0}, "on_each_pair's_order": {"agree": 27, "disagree": 0, "too_close_to_tell": 1}, "mean_difference": 0.0287, "mean_absolute_difference_as_percent_of_the_mean_size": 9.5, "mean_absolute_difference_in_changes_between_members_as_percent_of_their_mean_size": 18.6}, "HSE06-D3(BJ) against r²SCAN+rVV10": {"on_each_member's_sign": {"agree": 4, "disagree": 0}, "on_each_pair's_order": {"agree": 5, "disagree": 0, "too_close_to_tell": 1}, "mean_difference": -0.09, "mean_absolute_difference_as_percent_of_the_mean_size": 6.5, "mean_absolute_difference_in_changes_between_members_as_percent_of_their_mean_size": 43.1}, "ωB97M-V against r²SCAN+rVV10": {"on_each_member's_sign": {"agree": 4, "disagree": 0}, "on_each_pair's_order": {"agree": 5, "disagree": 0, "too_close_to_tell": 1}, "mean_difference": -0.0275, "mean_absolute_difference_as_percent_of_the_mean_size": 2.0, "mean_absolute_difference_in_changes_between_members_as_percent_of_their_mean_size": 16.7}, "RPBE against r²SCAN+rVV10": {"on_each_member's_sign": {"agree": 1, "disagree": 3}, "on_each_pair's_order": {"agree": 5, "disagree": 0, "too_close_to_tell": 1}, "mean_difference": 2.83, "mean_absolute_difference_as_percent_of_the_mean_size": 145.3, "mean_absolute_difference_in_changes_between_members_as_percent_of_their_mean_size": 38.5}}}]}